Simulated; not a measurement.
{"formula": "MgSc2S4", "space_group": "Fd-3m", "property": "infrared spectrum", "method": {"name": "r²SCAN, from the harmonic vibrations at Γ and the Born charges", "program": "dft", "known_error": "In our tests of r²SCAN on 200 measured infrared and Raman lines of 41 crystals, half of the frequencies were within 1.6% and nine in ten within 7%, soft ones worst, but no intensity was compared with a measurement."}, "notes": ["By symmetry, the optical modes are A1g + Eg + 3T2g, seen in Raman spectra alone; 4T1u, seen in infrared spectra alone; and 2A2u + 2Eu + T1g + 2T2u, seen in neither.", "The lines are at their harmonic, transverse frequencies. Stability away from Γ wasn't calculated. Intensities are areas, averaged over directions and for a mole of the formula as it's written. A relative one has the largest as 100, and is null where symmetry forbids the line. Only the main shares of the kinetic energy are given. A line with no motion named may still stretch bonds.", "The remaining notes are on the crystal's structure and ground state.", "The gap in r²SCAN is typically 20 to 30% too narrow, by our tests."], "values": {"infrared_active_lines": 4, "strongest_line_cm-1": 230, "its_intensity_km_per_mol": 3135, "total_intensity_km_per_mol": 4587, "highest_polar_longitudinal_frequency_cm-1": 415, "lines": [{"frequency_cm-1": 97, "symmetry": "T2u", "relative_intensity": null, "raman_active": false, "kinetic_energy": "Sc 61%, S 39%"}, {"frequency_cm-1": 135, "symmetry": "T1u", "relative_intensity": 0, "raman_active": false, "kinetic_energy": "S 40%, Sc 33%, Mg 27%"}, {"frequency_cm-1": 151, "symmetry": "Eu", "relative_intensity": null, "raman_active": false, "kinetic_energy": "Sc 80%, S 20%"}, {"frequency_cm-1": 188, "symmetry": "T2g", "relative_intensity": null, "raman_active": true, "kinetic_energy": "Mg 53%, S 47%"}, {"frequency_cm-1": 202, "symmetry": "T1g", "relative_intensity": null, "raman_active": false, "kinetic_energy": "S 100%"}, {"frequency_cm-1": 211, "symmetry": "Eg", "relative_intensity": null, "raman_active": true, "kinetic_energy": "S 100%"}, {"frequency_cm-1": 230, "symmetry": "T1u", "relative_intensity": 100, "raman_active": false, "kinetic_energy": "Sc 55%, S 45%", "motion": "stretches Sc–S"}, {"frequency_cm-1": 237, "symmetry": "T2u", "relative_intensity": null, "raman_active": false, "kinetic_energy": "S 61%, Sc 39%", "motion": "stretches Sc–S"}, {"frequency_cm-1": 265, "symmetry": "Eu", "relative_intensity": null, "raman_active": false, "kinetic_energy": "S 80%, Sc 20%", "motion": "stretches Sc–S"}, {"frequency_cm-1": 276, "symmetry": "T2g", "relative_intensity": null, "raman_active": true, "kinetic_energy": "S 90%"}, {"frequency_cm-1": 288, "symmetry": "A2u", "relative_intensity": null, "raman_active": false, "kinetic_energy": "Sc 54%, S 46%"}, {"frequency_cm-1": 309, "symmetry": "T1u", "relative_intensity": 13, "raman_active": false, "kinetic_energy": "Mg 58%, Sc 34%", "motion": "stretches Mg–S"}, {"frequency_cm-1": 345, "symmetry": "T2g", "relative_intensity": null, "raman_active": true, "kinetic_energy": "S 62%, Mg 38%", "motion": "stretches Mg–S"}, {"frequency_cm-1": 349, "symmetry": "T1u", "relative_intensity": 32, "raman_active": false, "kinetic_energy": "S 54%, Sc 41%", "motion": "stretches Sc–S"}, {"frequency_cm-1": 358, "symmetry": "A1g", "relative_intensity": null, "raman_active": true, "kinetic_energy": "S 100%"}, {"frequency_cm-1": 363, "symmetry": "A2u", "relative_intensity": null, "raman_active": false, "kinetic_energy": "S 54%, Sc 46%", "motion": "stretches Sc–S"}]}, "structure": {"origin_choice": 2, "cell": {"a": 10.663}, "sites": [["Mg", "8a", 0.125, 0.125, 0.125], ["Sc", "16d", 0.5, 0.5, 0.5], ["S", "32e", 0.2577, 0.2577, 0.2577]], "relaxed_in": "r²SCAN", "starting_structure": "a measured one from the Crystallography Open Database"}, "ground_state": {"method": "r²SCAN", "program": "dft", "energy_above_hull_meV_per_atom": 0, "magnetic_order": "none"}, "notes_on_the_results": {"notes": ["The Born charges, as means over directions and each element's atoms, are 2.41 for Mg, 3.55 for Sc and −2.38 for S. A flat surface's strongest phonon polariton, at which the permittivity is −1, lies at 402 cm⁻¹."]}, "run_times": {"this_property": ["r²SCAN DFPT Γ-point phonons, permittivity and Born charges with their ground state (14 atoms, 4×4×4 k-mesh, 4×4×4 k-mesh for the density and further k-points of its own for the field's response): 40 s on 16 vCPUs (AMD EPYC)."]}}